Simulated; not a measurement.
{"formula": "Cs2ThI5Cl", "space_group": "I4mm", "property": "band gap", "method": {"name": "HSE06, without phonons or spin–orbit coupling, but for the values that name the coupling", "program": "dft", "known_error": "In our tests on 150 semiconductors to which it gave 1 to 4 eV, HSE06 missed the measured gap by 0.3 eV on average, and was up to about 1 eV too narrow in ionic ones."}, "notes": ["The change that spin–orbit coupling makes to the gap is from HSE06 made self-consistent with it.", "In our tests on 16 gaps under 4 eV, HSE06 with the coupling was 0.2 eV narrower than measured on average, and it can be 1 eV narrower in an ionic crystal."], "caution": "The crystal's structure or ground state is in some doubt; see the notes after the results.", "values": {"band_gap_eV": 3.79, "gap_type": "direct", "valence_top_at": "Γ", "conduction_bottom_at": "Γ", "least_direct_gap_eV": 3.79, "band_gap_with_spin_orbit_eV": 3.53, "least_direct_gap_with_spin_orbit_eV": 3.53}, "structure": {"cell": {"a": 8.465, "c": 11.425}, "sites": [["Cs", "4b", 0, 0.5, 0], ["Th", "2a", 0, 0, 0.2431], ["I", "2a", 0, 0, 0.51], ["I", "8c", 0.2564, 0.2564, 0.2523], ["Cl", "2a", 0, 0, 0.0121]], "relaxed_in": "r²SCAN+rVV10", "starting_structure": "a calculated one from the Alexandria database"}, "ground_state": {"method": "r²SCAN+rVV10", "program": "dft", "energy_above_hull_meV_per_atom": 13, "band_gap_eV": 3.37, "band_gap_with_spin_orbit_eV": 3.12, "magnetic_order": "none"}, "notes_on_the_results": {"notes": ["The remaining notes are on the crystal's structure and ground state.", "Another structure of this formula, one from our own calculations in space group Cm, lies 6 meV per atom below the crystal."]}, "run_times": {"this_property": ["HSE06 single point with band energies (9 atoms, 16 k-points, bands at 2 k-points): 12 s on 16 vCPUs (AMD EPYC).", "HSE06 single point (9 atoms, 2×2×2 k-mesh): 7 s on 16 vCPUs (Intel Xeon).", "HSE06+SOC single point (9 atoms, 2×2×2 k-mesh): 50 s on 16 vCPUs (Intel Xeon).", "Together these used 18 vCPU-minutes."]}}